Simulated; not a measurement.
{"material": "I4/mmm WSi₂(110) on Fd-3m LaRh₂(100)", "family": "joints between two conductors", "design": {"substrate": "LaRh2", "film": "WSi2", "fit": 1}, "method": "One abrupt interface between two stoichiometric slabs in vacuum, at 0 K, with the film strained to the substrate. Indices are on the axes of each space group's standard setting. Each crystal was relaxed beforehand in r²SCAN+rVV10 in VASP. The learned potential PET-MAD ranked its faces and endings, and with D3 chose the arrangement, and but for magnetic metals and some other magnets set the film's thinning and inner displacements and each slab's far face, which DFT holds as they are. r²SCAN+rVV10 in our DFT code (PAW, 480 eV, dipole correction) relaxed up to 6 Å on each side of the interface, and the same atoms of each slab alone, for up to three pairs of endings. The values are those of the pair with the highest work of separation less the cost of its two cuts, which is the potential's less what the bare slabs gain in DFT.", "check_against_measurements": {"summary": "The works were compared with published values for 30 pairs. The 6 pairs of solid elements, whose values rest on estimated surface energies, were 0.27 J/m² off (root mean square), but the 24 of a metal on a carbide, nitride or boride, mostly measured as liquid drops and then raised by 28% (the median by which the solid metals' calculated surface energies exceed their liquids' measured surface tensions), were 1.3 J/m² too high on average, and their differences hardly beat predicting none (1.15 against 1.26 J/m²). The work functions of 41 faces, nearly all of elements, were 0.31 eV off, and 0.11 eV too low on average. Works between other compounds, and the distance, are unchecked. About a fifth of the library was added after this comparison: most of its magnets, ordered alloys and semimetals, every crystal of over 24 atoms, and those with Pr, Nd or a noble gas.", "properties": {"work of separation": {"bar": "missed, with an error in a change of 1.18 J/m², against a bar of 0.45 and 1.44 for predicting no change", "least_change_taken_as_resolved": "1.45 J/m²"}, "contact potential": {"bar": "missed, with an error in a change of 0.41 eV, against a bar of 0.30 and 0.82 for predicting no change", "least_change_taken_as_resolved": "0.45 eV"}}}, "warnings": ["Nothing tests how far the two crystals would react in time, or whether this interface could be grown. Other faces, endings or oxygen contents can give very different values."], "substrate": {"formula": "LaRh2", "space_group": "Fd-3m", "lattice_lengths_A": [7.628, 7.628, 7.628], "face": "(100)", "cells_in_the_ending": 1, "outer_planes_before_relaxing": "Rh₂, La at 1.0 Å, Rh₂ at 1.9 Å, La at 2.9 Å", "on_the_relaxed_bare_face": "each element's outermost atom lies at a depth of 0.0 Å for Rh and 0.3 Å for La", "bare_work_function_eV": 3.94}, "film": {"formula": "WSi2", "space_group": "I4/mmm", "lattice_lengths_A": [3.204, 3.204, 7.795], "face": "(110)", "cells_in_the_ending": 1, "outer_planes_before_relaxing": "WSi₂, WSi₂ at 2.3 Å", "on_the_relaxed_bare_face": "each element's outermost atom lies at a depth of 0.0 Å for Si and 0.1 Å for W", "note": "The lattice lengths are the unstrained crystal's, and the bare levels the strained film's.", "bare_work_function_eV": 4.29}, "fit": "5 cells of WSi₂(110) on 3 of LaRh₂(100), with [001] along [001], in 87.3 Å² and 153 atoms; the film is strained by +1.0% and −2.1% in the plane and +0.6% along its normal", "values": {"work_of_separation_J_per_m2": 3.65, "shortest_distance_across_A": 2.23, "contact_potential_eV": 0.34}, "standard_errors": {}, "definitions": {"work_of_separation_J_per_m2": "The energy to part the interface into two relaxed slabs, with the film still strained.", "shortest_distance_across_A": "The shortest distance between an atom of the substrate and one of the film.", "contact_potential_eV": "The film's work function less the substrate's, on the bare faces that join."}, "search": ["the learned potential PET-MAD, with D3's dispersion, relaxed 30 placings of 3 pairs of endings, and has a work of separation of 3.65 J/m² for this one", "LaRh₂ ends, before relaxing and in one cell of its face, in Rh₂, La at 1.0 Å, Rh₂ at 1.9 Å, La at 2.9 Å", "WSi₂ ends, before relaxing and in one cell of its face, in WSi₂, WSi₂ at 2.3 Å"], "other_endings": ["in the same DFT with LaRh₂ ending in Rh, La at 1.0 Å, Rh₂ at 1.9 Å, La at 2.9 Å (the cut goes through a plane of Rh₂, and leaves it partly filled, with Rh), which ranks 0.78 J/m² behind: contact potential +0.96 eV and work of separation 2.97 J/m², with a bare work function of 3.33 eV for LaRh₂ and Si–Rh nearest across (its joined cell's furthest atom, of Rh, moved 1.28 Å; less sure, for a rearranged joined cell)", "in the same DFT with LaRh₂ ending in La, Rh₂ at 1.0 Å, La at 1.9 Å, Rh₂ at 2.9 Å, which ranks 0.98 J/m² behind: contact potential +1.67 eV and work of separation 2.59 J/m², with a bare work function of 2.62 eV for LaRh₂ and Si–Rh nearest across (its joined cell's furthest atom, of Si, moved 1.49 Å; less sure, for a rearranged joined cell and the start of a reaction or of mixing)"], "bonding": "shortest distance across 2.23 Å (Si–Rh, the film's atom first); contacts within 1.17 times their covalent radii and 0.7 Å of both atoms' shortest: Si–Rh 13.7 per nm² at 2.23–2.83 Å, W–Rh 5.7 per nm² at 2.46–2.96 Å, Si–La 3.4 per nm² at 2.98–3.25 Å, W–La 2.3 per nm² at 3.15–3.32 Å", "structure": {"cell_A": [[5.394, 5.394, 0.0], [-10.788, 5.394, 0.0], [0.0, 0.0, 40.32]], "symbols": "La Rh Rh La Rh Rh La Rh Rh La Rh Rh La Rh Rh La Rh Rh La Rh Rh La Rh Rh La Rh Rh La Rh Rh La Rh Rh La Rh Rh La Rh Rh La Rh Rh La Rh Rh La Rh Rh La Rh Rh La Rh Rh La Rh Rh La Rh Rh La Rh Rh W Si Si W Si Si W Si Si W Si Si W Si Si W Si Si W Si Si W Si Si W Si Si W Si Si W Si Si W Si Si W Si Si W Si Si W Si Si W Si Si W Si Si W Si Si W Si Si W Si Si W Si Si W Si Si W Si Si W Si Si W Si Si W Si Si W Si Si W Si Si W Si Si W Si Si", "substrate_atoms": 63, "positions_from_the_learned_potential_A": [[-5.4, 8.08, 7.32], [-2.7, 6.67, 8.2], [-8.09, 4.1, 8.19], [-5.4, 5.38, 9.19], [-4.04, 8.09, 10.01], [-1.35, 8.08, 10.01], [-2.7, 5.39, 11.04], [-5.39, 9.43, 11.94], [-5.39, 6.74, 11.94], [-2.7, 8.09, 12.91], [-1.35, 5.39, 13.86], [-4.05, 5.39, 13.86], [-5.38, 8.09, 14.82], [-2.71, 6.72, 15.8], [-2.7, 9.42, 15.78], [-5.38, 5.46, 16.77], [-4.07, 8.04, 17.72], [-1.35, 8.01, 17.67], [-2.72, 5.38, 18.94], [-5.46, 9.48, 19.56], [-5.7, 6.91, 19.62], [-0.01, 2.68, 7.32], [-8.09, 6.67, 8.2], [2.7, 4.1, 8.19], [-5.4, 10.78, 9.19], [1.35, 2.69, 10.01], [-6.75, 8.08, 10.01], [-8.09, 5.39, 11.04], [0.0, 4.04, 11.94], [0.0, 1.35, 11.94], [2.7, 2.7, 12.91], [-6.74, 5.39, 13.86], [-9.44, 5.39, 13.86], [-0.01, 2.73, 14.84], [-8.05, 6.72, 15.74], [2.68, 4.08, 15.74], [5.36, 5.41, 16.68], [1.38, 2.63, 17.55], [-6.75, 8.16, 17.57], [-8.16, 5.24, 18.76], [0.22, 3.92, 19.55], [0.26, 1.33, 19.58], [-0.01, 8.08, 7.32], [2.7, 6.67, 8.2], [-2.69, 4.1, 8.19], [-0.0, 5.38, 9.19], [-4.04, 2.69, 10.01], [-1.35, 2.69, 10.01], [2.69, 5.39, 11.04], [-5.39, 4.04, 11.94], [0.0, 6.74, 11.94], [-2.7, 2.7, 12.91], [4.05, 5.39, 13.86], [1.35, 5.39, 13.86], [-5.4, 2.71, 14.87], [2.67, 6.75, 15.81], [-2.68, 4.06, 15.81], [-0.03, 5.4, 16.8], [-4.07, 2.75, 17.69], [-1.3, 2.71, 17.68], [2.67, 5.55, 18.81], [-5.53, 4.18, 19.46], [-0.01, 6.84, 19.76], [1.06, 3.02, 32.83], [2.89, 4.85, 33.0], [-0.77, 1.2, 32.99], [3.75, 5.72, 30.62], [0.16, 2.13, 30.69], [1.96, 3.92, 30.69], [1.06, 3.03, 28.41], [2.86, 4.83, 28.41], [-0.75, 1.22, 28.41], [3.76, 5.72, 26.15], [0.17, 2.13, 26.15], [1.96, 3.92, 26.15], [1.06, 3.04, 23.9], [2.86, 4.82, 23.86], [-0.74, 1.22, 23.88], [-0.6, 4.71, 21.73], [0.11, 2.23, 21.68], [1.97, 3.9, 21.54], [-5.41, 9.5, 32.83], [-8.98, 5.93, 33.0], [-7.24, 7.67, 32.99], [-8.11, 6.8, 30.62], [-6.31, 8.6, 30.69], [-9.91, 5.0, 30.69], [-5.42, 9.5, 28.41], [-9.01, 5.91, 28.41], [-7.22, 7.69, 28.41], [-8.11, 6.8, 26.13], [-6.31, 8.6, 26.13], [-9.91, 5.0, 26.13], [-5.41, 9.49, 23.88], [-9.01, 5.91, 23.84], [-7.22, 7.7, 23.84], [3.78, 5.74, 21.72], [-6.38, 8.6, 21.51], [-9.92, 5.04, 21.53], [-6.49, 5.18, 32.83], [-4.66, 7.01, 33.0], [-2.92, 8.75, 32.99], [-3.8, 7.88, 30.62], [-7.39, 4.29, 30.69], [-5.6, 6.08, 30.69], [-6.5, 5.18, 28.41], [-4.69, 6.99, 28.41], [-2.9, 8.77, 28.41], [-3.8, 7.88, 26.14], [-7.4, 4.29, 26.14], [-5.6, 6.08, 26.15], [-6.49, 5.17, 23.9], [-4.7, 6.99, 23.84], [-2.93, 8.78, 23.84], [-8.11, 6.8, 21.68], [-7.39, 4.26, 21.62], [-5.56, 5.94, 21.65], [-2.17, 6.26, 32.83], [-0.35, 8.09, 33.0], [-4.0, 4.44, 32.99], [-4.88, 3.57, 30.62], [-3.08, 5.36, 30.69], [-1.28, 7.16, 30.69], [-2.18, 6.26, 28.41], [-0.38, 8.06, 28.41], [-3.98, 4.46, 28.41], [-4.88, 3.57, 26.17], [-3.07, 5.37, 26.17], [-1.28, 7.16, 26.17], [-2.18, 6.28, 23.96], [-0.39, 8.05, 23.88], [-3.98, 4.44, 23.95], [-3.82, 7.86, 21.63], [-3.09, 5.36, 21.84], [-1.41, 7.19, 21.57], [-3.25, 1.95, 32.83], [-1.43, 3.77, 33.0], [0.31, 5.52, 32.99], [-0.56, 4.65, 30.62], [1.24, 6.44, 30.69], [-2.36, 2.85, 30.69], [-3.26, 1.95, 28.41], [-1.45, 3.75, 28.41], [0.33, 5.54, 28.41], [-0.56, 4.64, 26.16], [1.24, 6.44, 26.16], [-2.36, 2.84, 26.16], [-3.26, 1.95, 23.95], [-1.46, 3.75, 23.9], [0.34, 5.55, 23.9], [-4.82, 3.52, 21.72], [1.36, 6.4, 21.64], [-2.34, 2.81, 21.58]], "relaxed_positions_A": [[-5.4, 8.08, 7.32], [-2.7, 6.67, 8.2], [-8.09, 4.1, 8.19], [-5.4, 5.38, 9.19], [-4.04, 8.09, 10.01], [-1.35, 8.08, 10.01], [-2.7, 5.39, 11.04], [-5.39, 9.43, 11.94], [-5.39, 6.74, 11.94], [-2.7, 8.09, 12.91], [-1.35, 5.39, 13.86], [-4.05, 5.39, 13.86], [-5.37, 8.1, 14.81], [-2.7, 6.74, 15.76], [-2.7, 9.44, 15.8], [-5.37, 5.46, 16.72], [-4.04, 8.03, 17.74], [-1.35, 7.99, 17.66], [-2.72, 5.4, 18.86], [-5.45, 9.48, 19.52], [-5.72, 6.96, 19.68], [-0.01, 2.68, 7.32], [-8.09, 6.67, 8.2], [2.7, 4.1, 8.19], [-5.4, 10.78, 9.19], [1.35, 2.69, 10.01], [-6.75, 8.08, 10.01], [-8.09, 5.39, 11.04], [0.0, 4.04, 11.94], [0.0, 1.35, 11.94], [2.7, 2.7, 12.91], [-6.74, 5.39, 13.86], [-9.44, 5.39, 13.86], [-0.02, 2.72, 14.84], [-8.05, 6.76, 15.71], [2.69, 4.08, 15.76], [5.39, 5.41, 16.67], [1.41, 2.59, 17.56], [-6.76, 8.15, 17.6], [-8.15, 5.28, 18.72], [0.26, 3.95, 19.53], [0.29, 1.38, 19.62], [-0.01, 8.08, 7.32], [2.7, 6.67, 8.2], [-2.69, 4.1, 8.19], [-0.0, 5.38, 9.19], [-4.04, 2.69, 10.01], [-1.35, 2.69, 10.01], [2.69, 5.39, 11.04], [-5.39, 4.04, 11.94], [0.0, 6.74, 11.94], [-2.7, 2.7, 12.91], [4.05, 5.39, 13.86], [1.35, 5.39, 13.86], [-5.39, 2.71, 14.86], [2.67, 6.77, 15.78], [-2.67, 4.07, 15.8], [-0.0, 5.41, 16.77], [-4.05, 2.78, 17.71], [-1.29, 2.71, 17.7], [2.68, 5.58, 18.76], [-5.58, 4.16, 19.43], [-0.01, 6.87, 19.77], [1.05, 3.02, 32.87], [2.88, 4.85, 33.03], [-0.78, 1.2, 33.03], [3.74, 5.72, 30.66], [0.15, 2.13, 30.73], [1.95, 3.92, 30.73], [1.05, 3.02, 28.44], [2.85, 4.83, 28.44], [-0.76, 1.22, 28.44], [3.75, 5.72, 26.17], [0.16, 2.13, 26.17], [1.94, 3.92, 26.17], [1.04, 3.04, 23.91], [2.85, 4.82, 23.87], [-0.75, 1.21, 23.9], [-0.61, 4.71, 21.7], [0.1, 2.23, 21.7], [1.96, 3.9, 21.45], [-5.42, 9.5, 32.87], [-8.99, 5.93, 33.03], [-7.25, 7.67, 33.03], [-8.12, 6.8, 30.66], [-6.33, 8.6, 30.73], [-9.92, 5.0, 30.73], [-5.43, 9.5, 28.44], [-9.02, 5.91, 28.44], [-7.23, 7.69, 28.44], [-8.12, 6.8, 26.15], [-6.32, 8.6, 26.15], [-9.93, 4.99, 26.15], [-5.42, 9.48, 23.87], [-9.02, 5.91, 23.84], [-7.23, 7.69, 23.84], [3.76, 5.76, 21.72], [-6.42, 8.65, 21.5], [-9.93, 5.05, 21.49], [-6.5, 5.18, 32.87], [-4.67, 7.01, 33.03], [-2.93, 8.75, 33.03], [-3.81, 7.88, 30.66], [-7.4, 4.28, 30.73], [-5.61, 6.08, 30.73], [-6.51, 5.18, 28.44], [-4.7, 6.98, 28.44], [-2.91, 8.77, 28.44], [-3.81, 7.88, 26.16], [-7.41, 4.29, 26.16], [-5.61, 6.08, 26.17], [-6.5, 5.16, 23.88], [-4.71, 7.0, 23.85], [-2.93, 8.77, 23.85], [-8.11, 6.79, 21.67], [-7.41, 4.25, 21.58], [-5.56, 5.9, 21.64], [-2.18, 6.26, 32.87], [-0.36, 8.08, 33.03], [-4.01, 4.43, 33.03], [-4.89, 3.56, 30.66], [-3.09, 5.36, 30.73], [-1.29, 7.16, 30.73], [-2.19, 6.26, 28.44], [-0.39, 8.06, 28.44], [-3.99, 4.46, 28.44], [-4.89, 3.57, 26.19], [-3.09, 5.37, 26.19], [-1.29, 7.16, 26.2], [-2.19, 6.28, 23.95], [-0.39, 8.04, 23.89], [-3.99, 4.44, 23.96], [-3.86, 7.83, 21.58], [-3.1, 5.36, 21.82], [-1.45, 7.19, 21.55], [-3.26, 1.94, 32.87], [-1.44, 3.77, 33.03], [0.3, 5.51, 33.03], [-0.57, 4.64, 30.66], [1.23, 6.44, 30.73], [-2.37, 2.84, 30.73], [-3.27, 1.94, 28.44], [-1.46, 3.75, 28.44], [0.32, 5.53, 28.44], [-0.57, 4.64, 26.18], [1.23, 6.44, 26.18], [-2.37, 2.84, 26.19], [-3.27, 1.95, 23.95], [-1.47, 3.75, 23.92], [0.33, 5.55, 23.9], [-4.85, 3.51, 21.7], [1.36, 6.39, 21.6], [-2.37, 2.82, 21.62]], "largest_force_eV_per_A": 0.047}, "run_times": ["structure search with the learned potential PET-MAD and D3 (153 atoms): 304 s on 16 vCPUs (AMD EPYC).", "r²SCAN+rVV10 relaxation of a slab in our DFT code, 7 runs (63 to 153 atoms): 74 to 790 s each on 16 vCPUs (AMD EPYC, Intel Xeon).", "r²SCAN+rVV10 single point of a slab in our DFT code, 3 runs (153 atoms): 255 to 336 s each on 60 vCPUs (AMD EPYC, Intel Xeon).", "r²SCAN+rVV10 single point of a slab in our DFT code, 4 runs (63 to 90 atoms): 70 to 234 s each on 16 vCPUs (AMD EPYC, Intel Xeon)."]}